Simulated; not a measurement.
{"formula": "Ba3Sn4Bi", "space_group": "I4/mcm", "property": "optical response and colour of a metal", "method": {"name": "r²SCAN", "program": "dft", "known_error": "In our tests on 21 metals, its reflectance near 633 nm missed the measured one by 4 percentage points in the median, but by 19 to 28 in copper, TiN and AuAl₂, and in an earlier test by 38 in VN."}, "notes": ["The spectrum is that of independent particles, without local fields or spin–orbit coupling. The free electrons' damping isn't calculated, but taken as 0.1 eV. The transitions between bands are smeared by 0.1 eV, and their lifetimes, which would smooth peaks and dips, are left out.", "A reflectance is a flat surface's at normal incidence, and the colour is that of its mirror reflection in daylight. They and ε are means over polarisations. The film is free-standing and has that mean ε, and the sunlight is AM1.5G. The sphere is far smaller than the wavelength, and a value for a range is a mean over photon energy.", "The lowest plasmon is taken as the first energy at which ε₁ rises through zero with an ε₂ under 2, or under 5 if that zero is sharp. The strongest peak of energy loss can lie far higher. Over 8 eV ε₁ often grazes zero, so the plasmon can be many eV wide, and another zero could have counted. Its energy hasn't been tested against measurement."], "structure": {"cell": {"a": 9.287, "c": 13.468}, "sites": [["Ba", "4a", 0, 0, 0.25], ["Ba", "8h", 0.1627, 0.6627, 0], ["Sn", "16l", 0.1419, 0.6419, 0.3026], ["Bi", "4c", 0, 0, 0]], "relaxed_in": "r²SCAN", "starting_structure": "a calculated one from the Materials Project"}, "values": {"unscreened_plasma_energy_of_free_electrons_eV": 1.86, "least_unscreened_plasma_energy_over_polarisations_eV": 1.46, "polarisation_of_plasmon_and_onset": "across c", "lowest_plasmon_eV": 10.31, "interband_onset_eV": null, "reflectance_percent": {"450 nm": 45, "550 nm": 46, "633 nm": 47, "650 nm": 48}, "permittivity_at_633_nm": {"ε1": 1.7, "ε2": 15}, "interband_ε2": {"0.5 eV": 22, "0.75 eV": 17, "1 eV": 24, "1.25 eV": 29, "1.5 eV": 22, "2 eV": 15, "3 eV": 13, "5 eV": 6.8}, "colour_CIELAB": {"L*": 73, "a*": 1, "b*": 1, "C*": 1}, "sunlight_absorbed_by_an_opaque_piece_percent": 51, "daylight_through_a_10_nm_film_percent": 31, "width_of_hyperbolic_range_eV": 0.0, "absorption_of_a_small_sphere_in_water_um2_per_um3": {"400 to 700 nm": 16, "700 to 1350 nm": 5.4}, "mean_interband_ε2_from_800_to_2500_nm": 23}, "ground_state": {"method": "r²SCAN", "program": "dft", "energy_above_hull_meV_per_atom": 25, "magnetic_order": "none"}, "notes_on_the_results": {"notes": ["The free electrons' plasma energy is 1.86 eV (2.0 across c and 1.5 along c). The plasmon is given for light polarised across c, where the crystal conducts best. That polarisation's ε₁ first rises through zero at 0.40 eV, but with an ε₂ of 21 that is too damped to count as a plasmon. The lowest zero that is sharp, or has little loss, is the plasmon at 10.31 eV.", "Up to 8 eV, the mean ε₂ of the transitions between bands has a local peak of 30 at 1.2 eV. For light polarised across c, the ε₂ of the transitions between bands is already over 1 at 0.3 eV, the lowest energy that is looked at, so no onset is given. A clear window, in which it stays under 1 just above the plasmon, is looked for only where the plasmon lies under 5 eV.", "At 633 nm, by axis, ε is 0.26 + 18i across c and 4.5 + 11i along c. Depending on the polarisation, it reflects 52% across c and 38% along c, a contrast of 14 points.", "The absorption of a small sphere of it in water has no strong, clear peak between 0.5 and 5 eV, but rises to 78 μm² per μm³ by 5 eV. The sphere's plasmon needs ε₁ near −3.5 and a small ε₂.", "From 2.16 eV to 3.72 eV, ε₁ is negative for one polarisation and positive for another, and that is the widest of several such stretches. But to count as hyperbolic it has to be larger in size than ε₂ in both, and no such range is 0.05 eV wide. Within that stretch it comes nearest at 3.17 eV, where ε is −3.1 + 12i across c and 3.1 + 12i along c."]}, "run_times": {"this_property": ["r²SCAN single point with independent-particle optics (16 atoms, 5×5×5 k-mesh, 285 bands, k·p interpolation between the k-points): 2.6 min on 4 vCPUs (Intel Xeon)."]}}